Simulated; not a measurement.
{"formula": "Nb2Al3", "space_group": "Fdd2", "property": "plasma frequency and Fermi velocity", "method": {"name": "r²SCAN", "program": "The DFT code and BoltzTraP2 26.3.1", "known_error": "In our tests on 28 metals, its plasma frequencies missed the measured ones by 13% in the median and were mostly too high, most of all in the magnets Fe and FeSn, at 1.7 and 2.6 times the measured."}, "notes": ["BoltzTraP2 interpolated the bands from 560 irreducible k-points. The sums over the Fermi surface are at 300 K, without spin–orbit coupling. The plasma frequency is Drude's, unscreened. All electrons are taken to have one mean free path λ, which isn't calculated. Correlations that make electrons heavier are left out."], "structure": {"cell": {"a": 9.195, "b": 13.242, "c": 5.341}, "sites": [["Nb", "16b", 0.0639, 0.1958, 0], ["Al", "8a", 0, 0, 0.1188], ["Al", "16b", 0.0651, 0.1126, 0.514]], "relaxed_in": "r²SCAN", "starting_structure": "a calculated one, made by putting other elements into a structure from the Materials Project or the Crystallography Open Database and relaxing it with the learned potential PET-OMat"}, "values": {"plasma_frequency_eV": 3.24, "rms_fermi_velocity_1e5_m_per_s": 3.54, "resistivity_times_mean_free_path_1e-16_ohm_m2": 17.3, "lowest_plasma_frequency_eV": 3.0, "highest_plasma_frequency_eV": 3.44, "resistivity_times_mean_free_path_along_best_axis_1e-16_ohm_m2": 15.6, "resistivity_times_mean_free_path_along_worst_axis_1e-16_ohm_m2": 21.2}, "ground_state": {"method": "r²SCAN", "program": "dft", "energy_above_hull_meV_per_atom": 60, "magnetic_order": "none"}, "notes_on_the_results": {"notes": ["The plasma frequency is 3.44 eV along a, 3.28 along b and 3.00 along c, with a root mean square of 3.24. On their own k-mesh, these sums have 0.52 states per eV and atom at the Fermi level.", "The resistivity times λ is 15.6 × 10⁻¹⁶ Ω m² along a, 16.1 along b and 21.2 along c, with a harmonic mean of 17.3."]}, "run_times": {"this_property": ["r²SCAN single point with band energies, 5 runs (10 atoms, 288 k-points): from 9 s (bands at 88 k-points) to 15 s (bands at 560 k-points) on 16 vCPUs (AMD EPYC), summing to 61 s.", "BoltzTraP2, band interpolation and Boltzmann transport, 3 runs (10 atoms, 5 bands): from 3 s (88 irreducible k-points) to 4 s (560 irreducible k-points) on 4 vCPUs (AMD EPYC), summing to 10 s.", "Together these used 17 vCPU-minutes."]}}